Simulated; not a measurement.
{"formula": "PaPt2Zn", "space_group": "R-3m", "property": "orbital make-up of the electronic states", "method": {"name": "r²SCAN, with Löwdin's projections of the states", "program": "our DFT code", "known_error": "In our tests on 61 crystals, our DFT code and VASP agreed within 0.05 eV on a centre and 1 point on a share nine times in ten, but another choice of orbitals often changes a share by 10 to 60% of itself, and typically moves a centre by 0.1 eV, or by 0.3 for an early metal's d and 0.7 for a metal's p."}, "notes": ["Our DFT code projects the states on free atoms' orbitals, made orthogonal by Löwdin's method, and our own script averages over energy, so counts and shares are approximate.", "A shell's centre is the mean energy of the middle 80% of its filled states, over all its element's atoms, and its marks are the means around their 10% and 90% points. Its count includes its share of the bonds, so a formally empty shell has one too.", "In our tests against measurement (in arXiv:1505.05245 and arXiv:2007.11150), r²SCAN put the d states of Zn and Cd 1.6 to 3.2 eV too high.", "Energies are from the Fermi level, and states are counted down to −12 eV, or −17 for Pa 6d and Zn 3d. A shell may have gaps between its marks, so its centre is a mean and needn't be a level. Weight in a distant band can pull a mark far out, and the centre too.", "In reality the 5f states of Pa are much changed by spin–orbit coupling and by correlation, which are left out, so their figures are only a rough guide.", "Densities of states are of both spins, and are converged to about 5%, except beside narrow peaks and in dips. Those at the Fermi level are averaged over about 0.1 eV, so beside a steep edge they take in its tail.", "The rest of the states lies in shells that aren't named, such as most elements' outer s, or in no orbital, as between the atoms. Most metals' empty p shells aren't projected on, so their neighbours' counts and shares take in part of that weight.", "The d shell of Pa is wide enough to take in part of the neighbours' states, so its weight in the filled states and at the Fermi level can be too high.", "These states are calculated without spin–orbit coupling, which would split Pt 5d.", "The remaining notes are on the crystal's structure and ground state.", "Few compounds of Pa have been made, so a missing competing phase is likelier than usual.", "DFT can miss strong correlation in the 5f bands of protactinium, so the real states at the Fermi level may be quite different."], "structure": {"cell": {"a": 4.328, "c": 13.856}, "sites": [["Pa", "3a", 0, 0, 0], ["Pt", "6c", 0, 0, 0.2238], ["Zn", "3b", 0, 0, 0.5]], "relaxed_in": "r²SCAN", "starting_structure": "a calculated one from the Open Quantum Materials Database"}, "values": {"filled_shells": {"Pa 6d": {"electrons_per_atom": 3.3, "centre_eV": -3.41, "lower_mark_eV": -6.6, "upper_mark_eV": -0.5}, "Pa 5f": {"electrons_per_atom": 1.7, "centre_eV": -1.67, "lower_mark_eV": -4.5, "upper_mark_eV": -0.1}, "Pt 5d": {"electrons_per_atom": 8.9, "centre_eV": -3.89, "lower_mark_eV": -5.7, "upper_mark_eV": -2.4}, "Zn 3d": {"electrons_per_atom": 10.0, "centre_eV": -7.61, "lower_mark_eV": -7.9, "upper_mark_eV": -6.6}}, "states_at_the_fermi_level_per_eV_per_atom": 0.91, "mean_states_per_eV_per_atom_in_ranges_from_the_fermi_level": {"−1.5 to 0 eV": 0.47, "−0.3 to 0 eV": 0.72, "0 to 0.3 eV": 0.97, "0 to 1.5 eV": 2.25}, "shares_at_the_fermi_level_percent": {"Pa 5f": 54, "Pa 6d": 21, "Pt 5d": 7, "the rest": 18}, "states_at_the_fermi_level_per_eV_per_atom_of_its_element": {"Pa 6d": 0.75, "Pa 5f": 1.95, "Pt 5d": 0.13, "Zn 3d": 0.011}}, "ground_state": {"method": "r²SCAN", "program": "our DFT code", "energy_above_hull_meV_per_atom": 0, "magnetic_order": "none"}, "notes_on_the_results": {"notes": ["Within 1.5 eV of the Fermi level the density of states, per eV and atom and averaged over about 0.1 eV, is highest (6.10) at +1.15 eV. It stays above half of that from +0.98 to +1.33 eV. Within 1.5 eV of the Fermi level it is lowest (0.31) at the lower end of that range."]}, "run_times": {"this_property": ["Our DFT code, r²SCAN single point with density of states (4 atoms, 10×10×10 k-mesh, 18×18×18 k-mesh for the density of states): 1.7 min on 4 vCPUs (Intel Xeon)."]}}